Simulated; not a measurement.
{"material": "amorphous SiO₂/largely crystalline HfO₂ with an oxide layer of 75% Rb and 25% Ge", "family": "dipole layers between amorphous silica and largely crystalline hafnia", "design": {"dopant": "Rb", "codopant": "Ge", "share": 25}, "added_cations_1e14_per_cm2": {"Ge": 1.81, "Rb": 5.44}, "method": "Learned potentials made this structure. NEP89 quenched the two films, and PET-MAD relaxed them, and then, with every mass set to 25 u, melted the middle of the stack at 5000 K, held it at 3200 K for 4.5 ps, cooled it to 1400 K in 9 ps and then to 100 K, and relaxed it. r²SCAN at 500 eV (PAW, Γ point, dipole correction) then relaxed it for up to 12 steps, towards 0.12 eV/Å. Atoms tagged 0 stayed where the potentials put them, and those tagged 2 moved as one body. The undoped stacks' and crystalline oxides' values were calculated beforehand in the DFT code, with the same PAW files. A threshold shift is the vacuum step of a blank, which is the same stack with a layer of HfO₂, less this stack's.", "check_against_measurements": "This method missed its check: for six elements, differences between mean shifts were 0.32 V off, where 0.25 was allowed and predicting no change gives 0.44. That supports a large change's direction, and not its size. The other quantities are unchecked. No measured shift was compared for Ge. No measured shift was compared for Rb.", "limits": "There is no silicon channel, gate metal or fixed charge, and the layer was put at the interface by hand. The potentials have no explicit long-range electrostatics. PET-MAD's energies favour large dipoles more than r²SCAN's do, so it probably exaggerates differences between layers. The slab's free faces can set its gap. The melt's height is fixed by an assumed volume for each oxide, which the added thickness mostly repeats.", "note": "This is one small glass. Its step scatters from glass to glass by 0.6 to 1.2 V, depending on the layer, so only the mean of many is a prediction. A state's shares are as the DFT code divides it among the atoms, and another division would give other shares.", "zero_of_the_shifts": "The blank only adds HfO₂ to HfO₂, which should shift nothing, yet its vacuum step lies 0.26 ± 0.05 V from that of the stack with no layer, for an unknown cause. So the zero of these shifts is unsure by about that much, and those from the blank were mostly more negative than the measured ones.", "threshold_shift_of_all_cells_V": {"mean": -1.638, "standard_error": 0.102, "cells": 123, "mean_from_the_stack_with_no_layer": -1.373}, "r2SCAN": {"vacuum_step_hafnia_less_silica_eV": 0.923, "slab_gap_eV": 3.11, "highest_filled_state_shares": {"Si": 0.0, "O": 0.95, "Hf": 0.05, "Rb": 0.0, "Ge": 0.0}, "lowest_empty_state_shares": {"Si": 0.21, "O": 0.65, "Hf": 0.0, "Rb": 0.06, "Ge": 0.08}, "threshold_shift_V": -2.296, "largest_force_left_eV_per_angstrom": 0.104, "dopants": {"Ge": {"effective_coordination_number": 3.89, "oxygen_bond_angstrom": 1.764, "share_of_its_oxygens_on_Si": 0.5, "share_of_its_oxygens_on_Hf": 0.38}, "Rb": {"effective_coordination_number": 5.52, "oxygen_bond_angstrom": 2.949, "share_of_its_oxygens_on_Si": 0.7, "share_of_its_oxygens_on_Hf": 0.37}}, "Si_O_Si_bridges": 43, "oxygens_on_one_Si": 10, "O_O_bonds": 0}, "structure_from_the_learned_potentials": {"cell_angstrom": [10.5, 10.5, 29.0], "elements": "Si Si Si O Si O Si O O O O Si Si Si Si O O Si O Si Si O O Si O Si O O Si O O Si O Si O Si Si O Si Si Si O O O O O O O O Si O O O O Si O O O O O O O O O O O O O O O O O O Hf Hf O O O O O O O O O Hf O O O O O O O O Hf O O O Hf O Hf O O Hf O Hf Hf Hf O O O Hf O O Hf Hf O O Hf O O Hf Hf O O O Hf Hf O O Hf Hf O Hf O O O O Hf Hf O O Hf O O O O O Rb Rb Rb Rb O Rb Rb O Ge Ge O O", "tags": "101111000111011101011101101001101000010001110000010101001001000001010111211112112111222122212111221211221122222222112222112121111211212112121221111111111111111", "positions_angstrom": [[4.578, 5.953, 10.43], [4.583, 10.281, 6.055], [6.061, 5.627, 12.866], [0.485, 9.113, 9.747], [9.741, 7.153, 16.475], [1.209, 3.189, 11.674], [7.96, 3.932, 8.44], [3.571, 0.845, 5.297], [2.392, 4.998, 7.559], [1.472, 0.591, 11.726], [5.702, 6.81, 9.6], [8.81, 6.306, 11.818], [2.43, 1.911, 5.814], [2.249, 1.972, 12.101], [4.992, 2.813, 10.466], [2.886, 0.558, 9.616], [4.439, 0.126, 7.657], [1.505, 2.764, 14.956], [9.932, 1.533, 7.313], [10.318, 3.563, 12.469], [8.103, 2.382, 10.761], [5.867, 4.181, 13.415], [4.771, 2.489, 8.835], [7.73, 7.805, 14.152], [5.004, 4.4, 10.42], [3.667, 1.329, 8.459], [3.157, 6.207, 9.701], [2.744, 3.464, 5.385], [8.448, 7.494, 6.611], [9.368, 7.205, 18.099], [2.986, 8.709, 11.239], [3.612, 7.319, 6.342], [2.332, 1.954, 13.735], [7.721, 10.218, 5.873], [0.664, 5.128, 5.693], [2.115, 6.365, 8.39], [6.062, 6.389, 8.08], [9.039, 2.543, 12.105], [2.249, 4.91, 5.934], [8.604, 1.15, 8.167], [9.87, 1.815, 5.709], [3.779, 2.262, 11.466], [8.94, 7.287, 13.095], [9.19, 7.205, 10.502], [9.361, 3.34, 5.372], [0.924, 1.578, 5.244], [7.606, 2.42, 7.982], [9.434, 7.773, 7.889], [8.337, 8.736, 5.571], [10.194, 7.736, 9.324], [4.711, 6.505, 7.22], [8.298, 3.81, 10.011], [7.852, 10.403, 7.486], [7.366, 9.312, 13.897], [9.651, 4.77, 6.115], [9.295, 4.494, 7.688], [0.73, 6.497, 9.164], [6.132, 10.405, 5.528], [3.072, 6.178, 5.285], [9.893, 5.08, 12.058], [4.128, 8.732, 5.755], [7.008, 7.414, 7.305], [8.808, 6.131, 5.781], [6.715, 4.896, 8.07], [2.352, 7.602, 7.351], [8.394, 7.375, 15.593], [8.712, 0.802, 5.13], [4.733, 6.325, 12.008], [2.51, 1.845, 7.441], [8.693, 1.138, 9.827], [7.3, 5.764, 11.74], [0.244, 3.465, 14.045], [8.576, 1.774, 23.797], [2.917, 7.018, 19.764], [8.304, 0.05, 19.679], [4.249, 7.148, 18.259], [4.35, 10.431, 18.229], [8.546, 3.525, 21.842], [1.609, 0.027, 18.142], [9.495, 3.48, 18.164], [0.891, 8.76, 23.87], [4.429, 8.787, 20.257], [7.142, 5.296, 19.952], [1.854, 5.249, 20.022], [4.7, 5.263, 22.327], [8.58, 8.767, 23.806], [8.543, 0.014, 21.85], [10.408, 5.686, 16.397], [5.82, 3.516, 22.03], [3.33, 1.767, 23.809], [8.549, 7.025, 21.841], [4.424, 1.768, 20.132], [0.576, 7.019, 22.041], [2.892, 3.521, 19.777], [4.108, 3.467, 18.174], [9.656, 5.334, 20.111], [3.332, 8.758, 23.797], [7.29, 7.016, 23.423], [1.846, 1.769, 19.902], [9.956, 5.271, 22.328], [6.676, 3.546, 18.229], [7.137, 8.8, 20.045], [7.284, 3.52, 23.423], [3.297, 6.996, 21.849], [8.19, 7.043, 19.752], [2.996, 0.044, 19.712], [9.956, 8.766, 22.34], [3.29, 0.02, 21.852], [3.291, 3.507, 21.843], [3.33, 5.254, 23.803], [9.957, 1.768, 22.335], [0.889, 1.769, 23.865], [0.887, 5.268, 23.861], [7.288, 0.018, 23.431], [5.639, 8.796, 18.661], [6.732, 7.067, 18.213], [0.568, 3.518, 22.044], [2.041, 0.014, 23.44], [6.141, 8.764, 23.854], [0.569, 0.016, 22.057], [8.196, 3.499, 19.694], [5.61, 5.366, 18.49], [6.135, 5.267, 23.852], [1.91, 8.81, 19.975], [8.577, 5.275, 23.794], [0.366, 5.195, 18.456], [5.639, 1.676, 18.424], [6.824, 10.469, 18.14], [7.137, 1.738, 19.9], [2.039, 7.01, 23.434], [0.451, 8.884, 18.472], [1.447, 6.997, 18.308], [4.699, 1.768, 22.333], [9.691, 8.785, 20.145], [6.137, 1.773, 23.856], [9.684, 1.754, 20.136], [5.159, 2.109, 16.297], [4.708, 8.762, 22.33], [0.427, 1.776, 18.335], [5.815, 0.017, 22.046], [9.606, 0.07, 18.131], [2.04, 3.514, 23.432], [5.822, 7.012, 22.032], [4.404, 5.246, 20.143], [1.511, 3.576, 18.198], [6.457, 2.168, 10.974], [0.246, 8.412, 16.364], [7.898, 4.188, 15.706], [5.866, 9.09, 11.279], [1.822, 6.582, 12.314], [2.863, 6.907, 15.919], [5.07, 5.106, 16.435], [9.812, 10.457, 14.833], [5.721, 1.317, 13.846], [0.812, 1.933, 16.119], [4.24, 3.584, 16.373], [1.97, 9.847, 10.542], [2.688, 3.8, 15.486], [6.444, 6.795, 13.951]]}, "structure_after_r2SCAN": {"cell_angstrom": [10.5, 10.5, 29.0], "elements": "Si Si Si O Si O Si O O O O Si Si Si Si O O Si O Si Si O O Si O Si O O Si O O Si O Si O Si Si O Si Si Si O O O O O O O O Si O O O O Si O O O O O O O O O O O O O O O O O O Hf Hf O O O O O O O O O Hf O O O O O O O O Hf O O O Hf O Hf O O Hf O Hf Hf Hf O O O Hf O O Hf Hf O O Hf O O Hf Hf O O O Hf Hf O O Hf Hf O Hf O O O O Hf Hf O O Hf O O O O O Rb Rb Rb Rb O Rb Rb O Ge Ge O O", "tags": "101111000111011101011101101001101000010001110000010101001001000001010111211112112111222122212111221211221122222222112222112121111211212112121221111111111111111", "positions_angstrom": [[4.56, 6.031, 10.416], [4.583, 10.281, 6.055], [6.018, 5.943, 12.857], [0.48, 9.209, 9.652], [9.66, 8.037, 16.228], [1.123, 3.33, 11.469], [7.96, 3.932, 8.44], [3.571, 0.845, 5.297], [2.392, 4.998, 7.559], [1.438, 0.751, 11.662], [5.693, 6.859, 9.572], [8.749, 6.501, 11.729], [2.43, 1.911, 5.814], [2.158, 2.158, 12.017], [4.962, 2.889, 10.446], [2.96, 0.507, 9.628], [4.439, 0.126, 7.657], [1.472, 3.281, 14.777], [9.932, 1.533, 7.313], [10.267, 3.782, 12.283], [8.071, 2.416, 10.768], [5.781, 4.556, 13.527], [4.771, 2.489, 8.835], [7.692, 8.286, 13.852], [4.975, 4.474, 10.404], [3.667, 1.329, 8.459], [3.149, 6.26, 9.678], [2.744, 3.464, 5.385], [8.448, 7.494, 6.611], [9.25, 8.034, 17.834], [2.783, 8.734, 11.365], [3.612, 7.319, 6.342], [2.231, 2.285, 13.638], [7.721, 10.218, 5.873], [0.664, 5.128, 5.693], [2.115, 6.365, 8.39], [6.062, 6.389, 8.08], [9.02, 2.681, 12.083], [2.249, 4.91, 5.934], [8.604, 1.15, 8.167], [9.87, 1.815, 5.709], [3.715, 2.381, 11.408], [8.906, 7.507, 12.978], [9.113, 7.363, 10.402], [9.361, 3.34, 5.372], [0.924, 1.578, 5.244], [7.606, 2.42, 7.982], [9.434, 7.773, 7.889], [8.337, 8.736, 5.571], [10.212, 7.805, 9.302], [4.711, 6.505, 7.22], [8.26, 3.836, 10.002], [7.852, 10.403, 7.486], [7.297, 9.729, 13.358], [9.651, 4.77, 6.115], [9.295, 4.494, 7.688], [0.725, 6.542, 9.15], [6.132, 10.405, 5.528], [3.072, 6.178, 5.285], [9.832, 5.274, 11.827], [4.128, 8.732, 5.755], [7.008, 7.414, 7.305], [8.808, 6.131, 5.781], [6.715, 4.896, 8.07], [2.352, 7.602, 7.351], [8.289, 8.2, 15.363], [8.712, 0.802, 5.13], [4.687, 6.499, 11.952], [2.51, 1.845, 7.441], [8.671, 1.172, 9.828], [7.251, 5.918, 11.717], [0.242, 3.93, 13.82], [8.382, 2.735, 23.528], [2.765, 7.964, 19.497], [8.129, 0.999, 19.422], [4.108, 8.111, 17.982], [4.205, 11.387, 17.966], [8.352, 4.486, 21.573], [1.462, 0.946, 17.936], [9.351, 4.438, 17.915], [0.698, 9.721, 23.601], [4.25, 9.741, 19.976], [6.95, 6.265, 19.682], [1.686, 6.19, 19.745], [4.506, 6.224, 22.058], [8.386, 9.728, 23.537], [8.349, 0.975, 21.581], [10.389, 6.608, 16.096], [5.626, 4.477, 21.761], [3.136, 2.728, 23.54], [8.355, 7.986, 21.572], [4.252, 2.729, 19.87], [0.382, 7.98, 21.772], [2.754, 4.458, 19.49], [3.955, 4.308, 17.852], [9.475, 6.28, 19.851], [3.138, 9.719, 23.528], [7.096, 7.977, 23.154], [1.687, 2.718, 19.672], [9.762, 6.232, 22.059], [6.529, 4.521, 17.958], [6.96, 9.752, 19.778], [7.091, 4.481, 23.154], [3.103, 7.957, 21.58], [8.025, 7.985, 19.485], [2.845, 0.98, 19.465], [9.762, 9.727, 22.071], [3.097, 0.98, 21.583], [3.098, 4.468, 21.574], [3.136, 6.215, 23.534], [9.763, 2.729, 22.066], [0.695, 2.73, 23.596], [0.693, 6.23, 23.592], [7.094, 0.979, 23.162], [5.49, 9.749, 18.4], [6.594, 8.028, 17.918], [0.374, 4.479, 21.775], [1.847, 0.975, 23.171], [5.947, 9.725, 23.585], [0.376, 0.977, 21.788], [8.028, 4.467, 19.435], [5.454, 6.336, 18.199], [5.941, 6.228, 23.583], [1.737, 9.741, 19.744], [8.383, 6.236, 23.524], [0.23, 6.133, 18.222], [5.483, 2.625, 18.18], [6.696, 11.408, 17.829], [6.968, 2.689, 19.621], [1.846, 7.971, 23.164], [0.302, 9.82, 18.25], [1.319, 7.952, 18.038], [4.506, 2.729, 22.064], [9.501, 9.716, 19.863], [5.944, 2.734, 23.587], [9.499, 2.71, 19.876], [5.153, 2.983, 16.058], [4.514, 9.723, 22.061], [0.291, 2.71, 18.142], [5.621, 0.978, 21.777], [9.453, 1.009, 17.894], [1.846, 4.475, 23.162], [5.628, 7.974, 21.763], [4.226, 6.182, 19.826], [1.369, 4.506, 17.921], [6.419, 2.243, 10.979], [0.064, 9.368, 16.124], [7.922, 4.969, 15.551], [5.593, 9.337, 11.17], [1.854, 6.527, 12.699], [2.727, 8.065, 15.696], [4.843, 6.03, 16.135], [8.992, 11.364, 15.154], [5.467, 1.702, 13.843], [0.701, 2.627, 15.983], [4.187, 4.431, 16.059], [1.895, 9.914, 10.579], [2.648, 4.386, 15.104], [6.42, 7.233, 13.775]]}, "run_times": ["melt and quench of 2 cells with the learned potential PET-MAD, 64 runs (159 atoms): 2,054 to 6,371 s each on 4 vCPUs (AMD EPYC, Intel Xeon).", "r²SCAN relaxation, 125 runs (159 atoms): 105 to 773 s each on 16 vCPUs (AMD EPYC, Intel Xeon).", "HSE06 single point, 4 runs (159 atoms): 440 to 1,208 s each on 16 vCPUs (AMD EPYC, Intel Xeon)."]}